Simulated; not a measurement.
{"title": "Selective deposition: binding and first reactions of BCl₃ [boron trichloride] on Si₀.₅Ge₀.₅(100)-(2×1), with one Cl on each dimer atom", "notation": "A star marks what is bound to the surface.", "series": [{"series": "Selective deposition: BCl₃ [boron trichloride] on each surface", "what_changes": "the surface"}, {"series": "Selective deposition: each precursor on Si₀.₅Ge₀.₅(100)-(2×1), with one Cl on each dimer atom", "what_changes": "the precursor"}], "method": {"slab": "The slab was cut from the bulk crystal, with 7 atomic layers and an H-capped back. The lowest 2 layers and their H are held. For this record DFT relaxed all but the 32 held atoms of the slab's 80 (Ge₂₈Si₂₈H₁₆Cl₈), in a periodic cell of 11.07 by 11.07 Å at 90° (1.22 nm²) that is 30 Å high.", "dft": "Plane-wave PAW DFT, with a cutoff of 510 eV (around which the plane waves fade out), a 2×2 mesh of k-points shifted from Γ by 0.5 and 0.5 of a step, Gaussian smearing of 0.01 eV and a dipole correction. Each gas is one molecule in a box, at the same cutoff. Structures were converged on r²SCAN+rVV10's own forces, to 0.03 eV/Å unless a doubt says otherwise, by our optimiser, in which a learned potential only chooses the next point. Each energy is then a single point with a search for lower electronic states, magnetic ones included. The values in HSE06-D3(BJ), optB88-vdW, rev-vdW-DF2 and ωB97M-V are such single points on r²SCAN+rVV10's structures, and not those methods' own minima or saddles.", "search_for_poses": "Poses of the whole molecule were proposed by the learned potential PET-MAD-S 1.6.0 and another learned potential, from 208 starts and by brief heating. DFT relaxed 6 of the lowest. The bound state is the lowest that stayed whole, of those and of the reactions' own starts, and a lower one may exist.", "search_for_reactions": "The sorts of reaction were chosen by rule, from the molecule's groups and the face's sites. Each was searched with the potential PET-MAD (PET-MAD-S 1.6, learned from r²SCAN without spin), with D3(BJ) added, from many docked starts at a few sites of each kind and from the lowest poses, by climbing from half-made bonds and by driving them. A second search with a learned potential proposed further paths. DFT followed the likeliest paths of the likeliest sorts, going by their tops and by how firmly their products are held. A product is its own path's, and a lower one may lie at another site. A saddle has a negative curvature in DFT, and was followed down on both sides. No barrier was searched for between the gas, the bound state and a path's own start. A lower path, or another reaction altogether, may exist.", "warnings": "The optimiser's points go through the program's interface for dynamics, which can warn of a trajectory's energy whenever the search jumps to an unrelated structure. A real change of electronic state at a given structure shows against its single point, and is then listed as a doubt.", "states": "All of these are r²SCAN+rVV10's, unless a key names another method. An atom's number is its place in the cell, and a bonded neighbour is any atom within about 1.3 times the sum of the covalent radii, which at a saddle can be a mere contact. Energies count from the surface before the step, with any arriving gas far away. An imaginary wavenumber is from DFT's curvature along a direction that the optimiser's model gave, so its size is a lower limit. Bader's charges are left out where their basins were doubtful, and on a slab with covalent bonds between like atoms, where their signs can mislead. Löwdin's are on another scale, and are too positive by the electrons that their orbitals miss, as their mean shows. A slab's gap and edges are those of the whole thin slab at its k-points, surface states and underside included, so they aren't the material's own. Those points omit Γ, so they can overstate even the slab's gap, and serve only to compare states. Where a molecule has no bound empty level, its LUMO is a state of its box. The dipole is the whole cell's, and is positive where its positive end is on top. Lists of vibrations hold the other atoms still, and so can give a smaller imaginary one. Positions are those of the molecule and the atoms that hold it, with the vacuum along +z."}, "known_errors": ["This method's transition states missed our check against measurements: r²SCAN+rVV10 put 18 of 19, mostly of small molecules on silicon and metals, lower against the gas than experiments do, and was off by 0.38 eV on average (76% of their mean size, or 3.7 decades in a rate at 250 °C), and rev-vdW-DF2 by 0.30 eV (59%). A second check judged r²SCAN+rVV10's mean errors by pass marks that we fixed beforehand. Its measurements are mostly of small molecules, and its desorptions mostly of weakly bound ones, near 200 K. The 55 free-energy barriers to desorption from metals were 22% off, mostly too high, which passes, but is no better than guessing one value for all (rev-vdW-DF2 was 30% off, mostly too low, and misses). Without Au and Ag r²SCAN+rVV10's error is 32%, which would miss. The 31 on bare oxides and graphite were 18% off, which passes (rev-vdW-DF2 was 29% off, and misses). The 20 prefactors of desorption were 1.5 decades off, mostly too high, which only just passes, but is no better than guessing one value for all. The 16 free-energy barriers to a first reaction on metals were 26% off, mostly too low, which misses (rev-vdW-DF2 was 26% off, mostly too low, and misses). The 14 free-energy barriers to a layer's decomposition on metals were 51% off, mostly too high, which misses, and is no better than guessing one value for all (rev-vdW-DF2 was 50% off, and misses). The worst was four times too high, in a perfect layer that left its fragments no free site, and 3 more layers gave no value. The 10 chances that a precursor reacts at a collision were 4.2 decades off, too high in 8, which misses, and is no better than guessing one value for all (rev-vdW-DF2 was 4.0 decades off, too high in 8, and misses). About half of those references are our estimates from the dose that saturates a face, whereas the calculation is for its best site. The 12 chances that H₂ or CH₄ reacts at a collision with a metal were 1.6 decades off, too high in 12, which passes (rev-vdW-DF2 was 1.0 decades off, too high in 10, and passes). The 43 full layers' densities were 27% off, which misses. On metals the outcome was right for 42 of 43 molecules that react on heating, and 18 of 27 that leave whole, which misses. Another 5 of its slowest cases hadn't ended. No rate was checked for a precursor of Mo, Ru or Hf, on a native oxide, or for any precursor on a layer.", "In r²SCAN+rVV10, 39 bound states moved by 0.02 eV on average (1% of the binding), and by 0.2 eV at most. The tops of 34 fastest reactions moved by 0.11 eV (11% of the barrier): four were lower by 0.1 to 0.5 eV, and three were higher, the worst by 0.8 and 1.2 eV. Once a slower reaction's top fell by 0.5 eV, which made it the fastest. Both searches share their potentials and their rules for sites, so they can miss the same path.", "Outside the rates, energies are electronic ones, extrapolated to no smearing, with no zero-point, thermal or entropy terms and no spin–orbit coupling. They hold for this slab and coverage, and the slab's size wasn't varied for this case.", "The face is one ideal slab, without steps, defects or impurities other than any that its description names, and it carries one such molecule in each cell.", "These are calculated steps on ideal slabs, and no forecast of whether or where a film grows, even where the methods agree. A rule that we built on such steps called 22 of 50 published cases of selective deposition rightly (44%), where always saying “no selectivity” gets 25."], "doubts": ["The alloy is one random arrangement, with each layer half Ge and every dimer Si–Ge, whereas Ge gathers at a real face."], "binding": {"value": {"quantity": "adsorption energy, which is negative where it binds. With its sign turned it's the barrier to desorption, if none lies in the way of adsorption", "eV": {"r²SCAN+rVV10": -0.26, "HSE06-D3(BJ)": -0.31, "optB88-vdW": -0.34, "rev-vdW-DF2": -0.23, "ωB97M-V": -0.29}, "agreement": "The slab's 5 methods with dispersion agree on the sign, and span 0.11 eV, or 42% of r²SCAN+rVV10's value."}, "relaxed_poses_above_the_lowest_in_r²SCAN+rVV10_eV": "0.00, 0.00, 0.00, 0.00, 0.00, 0.01. These are the relaxations' own energies, before any search for a lower magnetic state.", "held_by": "no bond or hydrogen bond, going by distances", "shortest_distances_Å": {"its B to the face's Cl": 3.3}, "states": {"the surface alone": {"bonded_neighbours_Å": {"Cl74": "Ge50 2.16"}, "loewdin_charges_e": {"Cl74": -0.22, "mean of all atoms": 0.04}, "gap_eV": {"r²SCAN+rVV10": 1.48, "HSE06-D3(BJ)": 1.89}, "band_edges_from_the_vacuum_eV": {"r²SCAN+rVV10": {"highest_filled": -6.31, "lowest_empty": -4.83}, "HSE06-D3(BJ)": {"highest_filled": -6.61, "lowest_empty": -4.71}}, "dipole_e_Å": -0.9}, "the free molecule": {"bonded_neighbours_Å": {"B81": "Cl82 1.74, Cl83 1.74, Cl84 1.74", "Cl82": "B81 1.74", "Cl84": "B81 1.74"}, "loewdin_charges_e": {"B81": 0.2, "Cl82": 0.01, "Cl84": 0.01, "mean of all atoms": 0.06}, "homo_lumo_gap_eV": {"r²SCAN+rVV10": 5.6, "HSE06-D3(BJ)": 6.52}}, "the bound molecule": {"bonded_neighbours_Å": {"Cl74": "Ge50 2.17", "B81": "Cl82 1.74, Cl83 1.74, Cl84 1.74", "Cl82": "B81 1.74", "Cl84": "B81 1.74"}, "loewdin_charges_e": {"Cl74": -0.22, "B81": 0.18, "Cl82": 0.01, "Cl84": 0.01, "mean of all atoms": 0.04}, "gap_eV": {"r²SCAN+rVV10": 1.48, "HSE06-D3(BJ)": 1.89}, "dipole_e_Å": -0.93}}, "vibrations": {"method": "r²SCAN+rVV10, harmonic, with imaginary wavenumbers written as negative", "moving_atoms": "BCl3", "zero_point_energy_less_the_reactants_eV": 0.01, "wavenumbers_per_cm": [947, 943, 468, 443, 255, 254, 47, 45, 40, 24, 21, 9]}, "positions_Å": "Ge50 8.81 7.78 15.07; Cl74 8.20 8.36 17.07; B81 9.42 7.85 20.09; Cl82 11.06 8.22 19.65; Cl83 8.87 6.19 20.09; Cl84 8.33 9.13 20.55"}, "reactions": [{"sort": "scission of its B–Cl bond", "equation": "BCl₃ → BCl₂* + Cl*, with further changes of bonds, opening one of the face's Si–Ge bonds", "reacting_bonds": {"where_the_path's_search_began": "with the molecule's B brought to a Ge atom bonded to one Cl and three Si, and its Cl to a Si atom bonded to one Cl and three Ge, across the bond between those", "bonds_to_form": ["B81–Ge50", "Cl82–Si53"], "bonds_to_break": ["B81–Cl82", "Ge50–Si53"]}, "outcome": "Two saddles were found on the path.", "doubts": ["Some of these results are doubtful; see the notes after them."], "values": [{"quantity": "barrier, from the bound molecule to the highest saddle", "eV": {"r²SCAN+rVV10": 1.93, "HSE06-D3(BJ)": 1.88, "optB88-vdW": 1.68, "rev-vdW-DF2": 1.71, "ωB97M-V": 1.79}, "agreement": "The slab's 5 methods with dispersion span 0.25 eV, or 13% of r²SCAN+rVV10's value."}, {"quantity": "energy of the highest saddle, from the reactants apart", "eV": {"r²SCAN+rVV10": 1.67, "HSE06-D3(BJ)": 1.58, "optB88-vdW": 1.33, "rev-vdW-DF2": 1.48, "ωB97M-V": 1.5}, "agreement": "The slab's 5 methods with dispersion agree on the sign, and span 0.34 eV, or 20% of r²SCAN+rVV10's value."}, {"quantity": "reaction energy with all the products on the surface, from the reactants apart", "eV": {"r²SCAN+rVV10": 0.89, "HSE06-D3(BJ)": 0.86, "optB88-vdW": 0.7, "rev-vdW-DF2": 0.83, "ωB97M-V": 0.75}, "agreement": "The slab's 5 methods with dispersion agree on the sign, and span 0.19 eV, or 21% of r²SCAN+rVV10's value."}], "states": [{"state": "the path's start", "is": "a minimum", "energy_eV": -0.26, "lengths_Å": {"B81–Ge50": 5.05, "Cl82–Si53": 5.07, "B81–Cl82": 1.74, "Ge50–Si53": 2.46}, "bonded_neighbours_Å": {"Ge50": "Cl74 2.17, Si47 2.40, Si42 2.41, Si53 2.46", "Si53": "Cl77 2.04, Ge46 2.38, Ge45 2.39, Ge50 2.46", "B81": "Cl82 1.74, Cl84 1.74, Cl83 1.74", "Cl82": "B81 1.74"}, "loewdin_charges_e": {"Ge50": 0.24, "Si53": 0.45, "B81": 0.18, "Cl82": 0.01, "mean of all atoms": 0.04}, "gap_eV": {"r²SCAN+rVV10": 1.48, "HSE06-D3(BJ)": 1.89}, "dipole_e_Å": -0.93}, {"state": "saddle 1", "is": "a saddle", "energy_eV": 1.1, "lengths_Å": {"B81–Ge50": 3.54, "Cl82–Si53": 2.19, "B81–Cl82": 2.53, "Ge50–Si53": 2.65}, "angles_deg": {"Cl82–B81–Ge50": 61, "Si53–Ge50–B81": 79, "B81–Cl82–Si53": 117, "Ge50–Si53–Cl82": 82}, "imaginary_wavenumber_per_cm": 107, "bonded_neighbours_Å": {"Ge50": "Si47 2.39, Si42 2.42, Si53 2.65, Cl74 2.51", "Si53": "Cl77 2.13, Cl82 2.19, Ge45 2.39, Ge46 2.42, Ge50 2.65", "B81": "Cl84 1.73, Cl83 1.73, Cl74 1.84", "Cl82": "Si53 2.19"}, "loewdin_charges_e": {"Ge50": 0.1, "Si53": 0.58, "B81": 0.15, "Cl82": -0.16, "mean of all atoms": 0.04}, "gap_eV": {"r²SCAN+rVV10": 1.43, "HSE06-D3(BJ)": 1.84}, "dipole_e_Å": -0.65, "other_bonds_since_the_reactants": "Cl74–B81 formed"}, {"state": "intermediate 1", "is": "a minimum", "energy_eV": 1.05, "lengths_Å": {"B81–Ge50": 3.92, "Cl82–Si53": 2.1, "B81–Cl82": 2.97, "Ge50–Si53": 2.72}, "other_bonds_since_the_reactants": "Cl74–B81 formed"}, {"state": "saddle 2", "is": "a saddle", "energy_eV": 1.67, "lengths_Å": {"B81–Ge50": 2.73, "Cl82–Si53": 2.06, "B81–Cl82": 3.39, "Ge50–Si53": 3.37}, "angles_deg": {"Cl82–B81–Ge50": 64, "Si53–Ge50–B81": 99, "B81–Cl82–Si53": 115, "Ge50–Si53–Cl82": 69}, "imaginary_wavenumber_per_cm": 105, "bonded_neighbours_Å": {"Ge50": "Si47 2.40, Si42 2.47, Cl74 2.64", "Si53": "Cl77 2.05, Cl82 2.06, Ge45 2.38, Ge46 2.42", "B81": "Cl84 1.73, Cl83 1.74, Cl74 1.80", "Cl82": "Si53 2.06"}, "loewdin_charges_e": {"Ge50": 0.09, "Si53": 0.67, "B81": 0.1, "Cl82": -0.17, "mean of all atoms": 0.04}, "gap_eV": {"r²SCAN+rVV10": 1.29, "HSE06-D3(BJ)": 1.73}, "dipole_e_Å": -0.69, "other_bonds_since_the_reactants": "Cl74–B81 formed"}, {"state": "the path's end", "is": "a minimum", "energy_eV": 0.89, "lengths_Å": {"B81–Ge50": 2.23, "Cl82–Si53": 2.12, "B81–Cl82": 3.31, "Ge50–Si53": 3.91}, "bonded_neighbours_Å": {"Ge50": "B81 2.23, Si47 2.43, Si42 2.47, Cl82 2.45", "Si53": "Cl77 2.03, Cl82 2.12, Ge45 2.34, Ge46 2.36", "B81": "Cl83 1.79, Cl84 1.81, Cl74 1.85, Ge50 2.23", "Cl82": "Si53 2.12, Ge50 2.45"}, "loewdin_charges_e": {"Ge50": 0.28, "Si53": 0.67, "B81": -0.01, "Cl82": -0.03, "mean of all atoms": 0.04}, "gap_eV": {"r²SCAN+rVV10": 1.53, "HSE06-D3(BJ)": 1.94}, "dipole_e_Å": -1.08, "other_bonds_since_the_reactants": "Ge50–Cl82 and Cl74–B81 formed, and Ge50–Cl74 parted"}], "vibrations_at_its_top": {"method": "r²SCAN+rVV10, harmonic, with imaginary wavenumbers written as negative", "moving_atoms": "BCl4GeSi", "zero_point_energy_less_the_reactants_eV": 0.0, "wavenumbers_per_cm": [965, 836, 533, 445, 431, 340, 307, 253, 247, 203, 192, 164, 150, 135, 115, 90, 78, 65, 55, 33, -101]}, "positions_Å": {"saddle 2": "Si42 6.99 6.96 13.95; Ge45 9.68 4.13 13.88; Ge46 12.26 7.00 13.97; Si47 9.75 9.70 13.87; Ge50 8.81 7.99 15.26; Si53 11.02 5.44 15.36; Cl74 8.23 10.00 16.88; Cl77 12.67 4.48 16.09; B81 8.82 8.64 17.91; Cl82 9.95 5.55 17.11; Cl83 7.60 7.63 18.64; Cl84 10.46 8.64 18.46", "the path's end": "Si42 6.97 6.93 13.90; Ge45 9.62 4.13 13.73; Ge46 12.38 6.99 13.86; Si47 9.76 9.63 14.03; Ge50 8.29 8.32 15.46; Si53 10.97 5.50 15.05; Cl74 8.16 10.99 16.92; Cl77 12.06 4.45 16.40; B81 8.24 9.24 17.49; Cl82 9.56 6.42 16.35; Cl83 6.87 8.62 18.46; Cl84 9.86 8.87 18.22"}, "notes_on_the_results": {"doubts": ["By the path's end, Ge50–Cl74 parted too. The energies include that."]}}], "rates": {"about": "Rates are by transition-state theory, from each named method's energies on r²SCAN+rVV10's structures, with a value for each temperature. The spread is the range of the methods' logarithms. rev-vdW-DF2 and optB88-vdW are close kin, so their agreement shows little. Gases are ideal, with their translation, rigid rotation, symmetry number and spin. Calculated vibrations are r²SCAN+rVV10's harmonic ones, of the whole molecule and of the surface's light atoms that it engages. A small imaginary one counts as real, and any under 50 cm⁻¹ is raised to that. Every site is taken to cover 0.2 nm², to match the calculated one, to ignore its neighbours and to trap each molecule that strikes it while it's empty. Desorption follows from that by detailed balance. “At once” marks a constant over kT/h, about 10¹³ s⁻¹, where this theory fails and no spread is given. A reaction's rate is how fast an unreacted site is converted for good, if that were its only reaction. A product can fall back until its by-product leaves, or until a further step uses it up, which is assumed to take a second. Only the time that a site spends unreacted is counted, so a rate can exceed that step's. The rate includes the wait for a molecule, so it can't exceed the collisions, and methods that all reach that limit may still differ on the barrier. Tunnelling, other conformers and a weakly bound molecule's free gliding are left out, so the spread isn't the whole error. These are single steps on an ideal face, and not rates of growth.", "celsius": [150, 250, 350, 450], "gas_pressure_Pa": 10, "log10_collisions_with_a_site_per_second": [4.4, 4.3, 4.3, 4.3], "the_whole_molecule": {"vibrations": "calculated", "entropy_of_adsorption_J_per_mol_K_at_250_C_and_1_bar": -138, "desorption": {"log10_rate_constant_per_second": {"r²SCAN+rVV10": ["at once", "at once", "at once", "at once"], "rev-vdW-DF2": ["at once", "at once", "at once", "at once"], "optB88-vdW": [12.5, "at once", "at once", "at once"], "HSE06-D3(BJ)": ["at once", "at once", "at once", "at once"], "ωB97M-V": ["at once", "at once", "at once", "at once"]}}, "log10_share_of_sites_taken_if_it_did_not_react": {"r²SCAN+rVV10": [-9.1, -9.5, -9.8, -10.0], "rev-vdW-DF2": [-9.4, -9.8, -10.0, -10.1], "optB88-vdW": [-8.1, -8.7, -9.1, -9.4], "HSE06-D3(BJ)": [-8.6, -9.1, -9.4, -9.6], "ωB97M-V": [-8.7, -9.2, -9.5, -9.7], "spread": [1.3, 1.1, 0.9, 0.7]}}, "reactions": [{"equation": "BCl₃ → BCl₂* + Cl*, with further changes of bonds, opening one of the face's Si–Ge bonds", "note": "By r²SCAN+rVV10 at 150 °C its product mostly falls back, so its rate rests on the assumed further step, and would be higher if that is quicker.", "vibrations": "calculated", "over_its_transition_state_from_the_bound_molecule": {"log10_prefactor_per_second_at_250_C": 11.5, "arrhenius_activation_energy_eV_at_250_C": {"r²SCAN+rVV10": 1.92, "rev-vdW-DF2": 1.71, "optB88-vdW": 1.67, "HSE06-D3(BJ)": 1.88, "ωB97M-V": 1.79}, "log10_rate_constant_per_second": {"r²SCAN+rVV10": [-11.4, -7.0, -4.0, -1.9], "rev-vdW-DF2": [-8.8, -4.9, -2.3, -0.4], "optB88-vdW": [-8.4, -4.6, -2.0, -0.2], "HSE06-D3(BJ)": [-10.8, -6.6, -3.7, -1.6], "ωB97M-V": [-9.8, -5.7, -3.0, -1.0], "spread": [3.0, 2.4, 2.0, 1.7]}}, "log10_reverse_rate_constant_per_second": {"r²SCAN+rVV10": [4.1, 5.9, 7.1, 8.0], "rev-vdW-DF2": [5.7, 7.2, 8.2, 8.9], "optB88-vdW": [5.8, 7.3, 8.3, 9.0], "HSE06-D3(BJ)": [4.8, 6.4, 7.6, 8.4], "ωB97M-V": [4.5, 6.2, 7.3, 8.2], "spread": [1.7, 1.4, 1.2, 1.0]}, "log10_rate_of_first_reaching_its_product_per_site_per_second": {"r²SCAN+rVV10": [-20.5, -16.5, -13.8, -11.8], "rev-vdW-DF2": [-18.3, -14.7, -12.3, -10.5], "optB88-vdW": [-16.6, -13.4, -11.2, -9.5], "HSE06-D3(BJ)": [-19.4, -15.7, -13.1, -11.2], "ωB97M-V": [-18.5, -14.9, -12.5, -10.7], "spread": [3.9, 3.1, 2.6, 2.3]}, "log10_rate_per_site_per_second": {"r²SCAN+rVV10": [-24.6, -22.5, -20.9, -19.8], "rev-vdW-DF2": [-23.9, -21.9, -20.5, -19.4], "optB88-vdW": [-22.4, -20.7, -19.4, -18.5], "HSE06-D3(BJ)": [-24.2, -22.1, -20.7, -19.6], "ωB97M-V": [-23.0, -21.1, -19.8, -18.9], "spread": [2.2, 1.8, 1.5, 1.3]}}]}, "run_times": ["placing of the adsorbate's starts, by geometry alone: 3 s on 4 vCPUs (AMD EPYC).", "relaxations with a learned potential, and not DFT, 2 runs (84 atoms): 1 to 30 s each on one shared H100.", "anneals by molecular dynamics, and relaxations with a learned potential, and not DFT, 2 runs (84 atoms): 25 to 58 s each on one shared H100.", "search for poses with the learned potential PET-MAD-S 1.6.0 and D3 (84 atoms): 757 s on 16 vCPUs (AMD EPYC).", "r²SCAN+rVV10 relaxation, with the learned potential PET-MAD choosing the steps, 9 runs (80 to 84 atoms): 47 to 261 s each on 16 vCPUs (AMD EPYC, Intel Xeon).", "r²SCAN+rVV10 single point, with a search for lower electronic states, 9 runs (80 to 84 atoms): 135 to 446 s each on 16 vCPUs (Intel Xeon).", "r²SCAN+rVV10 relaxation of a molecule in the DFT code, with the learned potential PET-MAD choosing the steps (4 atoms): 22 s on 8 vCPUs (Intel Xeon).", "r²SCAN+rVV10 single point of a molecule in the DFT code, with a search for lower electronic states (4 atoms): 34 s on 8 vCPUs (Intel Xeon).", "search for the step's paths with the learned potential PET-MAD and D3(BJ) (84 atoms): 3,037 s on 16 vCPUs (AMD EPYC).", "first guesses at the step's saddles with the learned potential PET-MAD and D3(BJ) (84 atoms): 353 s on 16 vCPUs (AMD EPYC).", "searches for saddles and their ends with a learned potential, and not DFT, 3 runs (84 atoms): 4 to 246 s each on one shared H100.", "turning groups about their bonds, with no energies: 3 s on 4 vCPUs (AMD EPYC).", "checks of the proposed structures with the learned potential PET-MAD and D3(BJ) (84 atoms): 634 s on 8 vCPUs (AMD EPYC).", "r²SCAN+rVV10 search for saddles and their ends in the DFT code, with the learned potential PET-MAD choosing the steps (84 atoms): 834 s on 32 vCPUs (AMD EPYC).", "rev-vdW-DF2 single point of a molecule in the DFT code, with a search for lower electronic states (4 atoms): 25 s on 8 vCPUs (Intel Xeon).", "optB88-vdW single point of a molecule in the DFT code, with a search for lower electronic states (4 atoms): 24 s on 8 vCPUs (Intel Xeon).", "HSE06-D3(BJ) single point of a molecule in the DFT code, with a search for lower electronic states (4 atoms): 29 s on 8 vCPUs (Intel Xeon).", "ωB97M-V single point of a molecule in the DFT code, with a search for lower electronic states (4 atoms): 31 s on 8 vCPUs (AMD EPYC).", "rev-vdW-DF2 single point, with a search for lower electronic states, 2 runs (80 to 84 atoms): 57 to 181 s each on 16 vCPUs (AMD EPYC).", "optB88-vdW single point, with a search for lower electronic states, 2 runs (80 to 84 atoms): 64 to 204 s each on 16 vCPUs (AMD EPYC, Intel Xeon).", "HSE06-D3(BJ) single point, with a search for lower electronic states, 2 runs (80 to 84 atoms): 371 to 1,057 s each on 16 vCPUs (AMD EPYC, Intel Xeon).", "ωB97M-V single point, with a search for lower electronic states, 2 runs (80 to 84 atoms): 1,975 to 2,203 s each on 16 vCPUs (AMD EPYC).", "rev-vdW-DF2 single points on 4 structures in the DFT code, with a search for lower electronic states (84 atoms): 437 s on 16 vCPUs (Intel Xeon).", "optB88-vdW single points on 4 structures in the DFT code, with a search for lower electronic states (84 atoms): 451 s on 16 vCPUs (AMD EPYC).", "HSE06-D3(BJ) single points on 4 structures in the DFT code, with a search for lower electronic states (84 atoms): 4,329 s on 16 vCPUs (Intel Xeon).", "ωB97M-V single points on 4 structures in the DFT code, with a search for lower electronic states (84 atoms): 19,293 s on 16 vCPUs (Intel Xeon).", "r²SCAN+rVV10 force constants by finite differences in the DFT code, 5 runs (80 to 84 atoms): 387 to 1,490 s each on 16 vCPUs (AMD EPYC, Intel Xeon).", "r²SCAN+rVV10 force constants by finite differences in the DFT code (4 atoms): 57 s on 8 vCPUs (AMD EPYC)."]}